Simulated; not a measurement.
{"formula": "TlSbO4", "space_group": "Cmmm", "property": "Mössbauer parameters", "of": {"nucleus": "121Sb"}, "method": {"name": "r²SCAN", "program": "dft", "known_error": "In our tests its isomer shifts missed 16 measured ones by 0.5 mm/s on average, and its quadrupole couplings missed 83 measured ones of various elements, three of them Sb's, by 10% in the median."}, "notes": ["The parameters are for atoms at rest. Velocities are for the γ ray of 37.13 keV. The coupling is eQVzz, for the ground level's tabulated quadrupole moment Q of −543 mb (Stone, IAEA, INDC(NDS)-0833, 2021).", "The isomer shift is against InSb, from the density at the nucleus by a straight line that is fitted to the measured shifts of 16 sites. In our tests that line put InSb itself at +0.47 mm/s, and not at zero. How well it ranks similar crystals hasn't been tested.", "Spin–orbit coupling is left out, which can move the gradients at and beside Tl and Sb. In our tests it moved some heavy elements' by next to nothing, and Bi's in Bi₂Se₃ by over half."], "caution": "The crystal's structure or ground state is in some doubt; see the notes after the results.", "values": {"sites": {"Sb": {"isomer_shift_mm_per_s": 7.65, "quadrupole_coupling_mm_per_s": -5.51, "Vzz_1e21_V_per_m2": 12.6, "asymmetry": 0.6, "Vzz_axis": "along b"}}}, "structure": {"cell": {"a": 6.839, "b": 7.208, "c": 3.216}, "sites": [["Tl", "2a", 0, 0, 0], ["Sb", "2c", 0.5, 0, 0.5], ["O", "4h", 0.2149, 0, 0.5], ["O", "4i", 0, 0.3244, 0]], "relaxed_in": "r²SCAN", "starting_structure": "a calculated one from the Open Quantum Materials Database"}, "ground_state": {"method": "r²SCAN", "program": "dft", "energy_above_hull_meV_per_atom": 58, "magnetic_order": "none"}, "notes_on_the_results": {"notes": ["By Löwdin's projections, Sb's valence shell holds 1.01 s and 1.73 p electrons, of which the p orbital along the axis of Vzz holds 0.56 electrons, and the two across it 0.58 each on average. These counts move charge from anions to cations, so they compare only between sites with like neighbours, and to about 0.03 electron. In our tests an imbalance of under 0.2 electron followed the gradient poorly. In a few test crystals an s electron was worth about −19 mm/s of shift, and a p electron +1.", "The remaining notes are on the crystal's structure and ground state.", "The crystal lies 58 meV per atom above another structure of this formula, one built by analogy with a form of TmSbO₄, in space group P2_1/c.", "In r²SCAN, a gap as narrow as this crystal's is often half the real one, or less."]}, "run_times": {"this_property": ["r²SCAN single point with electric field gradients (6 atoms, 512 k-points): 11 s on 4 vCPUs (Intel Xeon).", "r²SCAN single point (6 atoms, 512 k-points): 10 s on 4 vCPUs (Intel Xeon).", "Together these used 84 vCPU-seconds."]}}